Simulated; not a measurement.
{"formula": "Co4Ga3Sn", "space_group": "R-3m", "property": "Mössbauer parameters", "of": {"nucleus": "119Sn"}, "method": {"name": "r²SCAN", "program": "dft", "known_error": "In our tests its isomer shifts missed 27 measured ones by 0.12 mm/s on average, and its splittings were typically a quarter off, and too large for tin(II)."}, "notes": ["The parameters are for atoms at rest. Velocities are for the γ ray of 23.87 keV. The splitting has the sign of eQVzz, for the excited level's tabulated quadrupole moment Q of −132 mb (Stone, IAEA, INDC(NDS)-0833, 2021).", "The hyperfine field rests on the calculated magnetic order, leaves out its orbital and dipolar parts, and isn't given as a value. At Sb in Pd₂MnSb it was 15% too large (Phys. Rev. C 13, OSTI 7362589).", "The isomer shift is against CaSnO₃ or SnO₂, from the density at the nucleus by a straight line that is fitted to the measured shifts of 27 sites. How well it ranks similar crystals hasn't been tested.", "Spin–orbit coupling is left out, which can move the gradients at and beside Sn. In our tests it moved some heavy elements' by next to nothing, and Bi's in Bi₂Se₃ by over half.", "The gradients are those of the magnetic state, whose order, uneven filling of the orbitals or slight distortion can give a site a gradient or an asymmetry that the structure's symmetry forbids.", "The remaining notes are on the crystal's structure and ground state.", "r²SCAN puts the magnetic metals Cr, Fe and Co too low in energy beside many of their compounds, so one that has been made can seem unstable, most of all where that element is among its competing phases. r²SCAN puts grey tin, the reference for Sn, about 0.1 eV per atom too far below white tin, the metal (against the real difference in Mehl et al., arXiv:2010.07168). So a metal's formation energy can be about 0.1 eV too high for each Sn atom, as our fit to measured intermetallics also finds, with a wide scatter. That changes its energy above the hull only where elemental Sn is a competing phase.", "r²SCAN can give a metal moments that are too large, or that the real one lacks, and can choose the wrong order."], "caution": "The crystal's structure or ground state is in some doubt; see the notes after the results.", "structure": {"cell": {"a": 4.119, "c": 20.573}, "sites": [["Co", "6c", 0, 0, 0.1196], ["Co", "6c", 0, 0, 0.3725], ["Ga", "3a", 0, 0, 0], ["Ga", "6c", 0, 0, 0.2536], ["Sn", "3b", 0, 0, 0.5]], "relaxed_in": "r²SCAN", "starting_structure": "a calculated one from the Alexandria database"}, "values": {"sites": {"Sn": {"isomer_shift_mm_per_s": 1.22, "quadrupole_splitting_mm_per_s": -0.09, "Vzz_1e21_V_per_m2": 1.07, "asymmetry": 0, "Vzz_axis": "along c (towards a neighbouring Co)", "contact_hyperfine_field_T": null}}}, "ground_state": {"method": "r²SCAN", "program": "dft", "energy_above_hull_meV_per_atom": 96, "magnetic_order": "antiferromagnetic", "kind_of_order_is_decided_in_this_method": false}, "notes_on_the_results": {"notes": ["At Sn the calculation gives a contact hyperfine field of size 1.4 T.", "By Löwdin's projections, Sn's valence shell holds 1.20 s and 2.86 p electrons, of which the p orbital along the axis of Vzz holds 0.95 electrons, and the two across it 0.96 each on average. These counts move charge from anions to cations, so they compare only between sites with like neighbours, and to about 0.03 electron. In our tests an imbalance of under 0.2 electron followed the gradient poorly. In a few test crystals an s electron was worth about +3.6 mm/s of shift, and a p electron −0.4.", "The remaining notes are on the crystal's structure and ground state.", "The magnetic order is undecided, since the lowest states are too close to rank with confidence."]}, "run_times": {"this_property": ["r²SCAN single point with electric field gradients, 2 runs (16 atoms, spin-polarised): 28 s (432 k-points) and 41 s (1,024 k-points) on 16 vCPUs (AMD EPYC).", "r²SCAN single point (16 atoms, 432 k-points, spin-polarised): 37 s on 16 vCPUs (AMD EPYC).", "Together these used 28 vCPU-minutes."]}}